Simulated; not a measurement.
{"material": "amorphous Si₅₇Hf₂₉Pb₁₄ oxide", "family": "optical oxide films and glasses", "design": {"base": "Si", "second": "Hf", "second_percent": 29, "third": "Pb", "third_percent": 14, "fourth": null, "fourth_percent": 0}, "nominal_atomic_percent": {"Hf": 10.14, "O": 65.03, "Pb": 4.9, "Si": 19.93}, "method": "One cell of this glass, which learned potentials quenched from the melt and DFT then relaxed. One cell's values scatter about the glass's. Springs kept the hot anions from pairing. So fast a quench leaves more disorder than a real glass has, and the composition may really crystallise or unmix. VASP then calculated the cells in r²SCAN+rVV10 at one k-point, without spin. A cell counts as relaxed if no force is over 0.15 eV/Å. A learned potential proposes how the ions follow a strain or a field, and directions in which it slides are pinned. That can leave one cell's modulus a fifth too high. The moduli are Voigt's averages, an upper bound. Neighbours are counted within 1.32 times the cation's usual distance to its three nearest anions, and their means are over the cations. The mean bond length averages each kind of bond's median. The formation energy is from the elements' crystals and molecules, whose runs had their own cutoff and k-meshes, with no correction. The electrons' responses are plain r²SCAN's. The spectrum is of independent electrons on a finer mesh, with the empty bands raised by HSE06's shift. Tauc's line is fitted where α is 30,000 to 200,000 per cm, and no gap is given where it ends well below the cells' lowest transitions. The index is at 633 nm, from ε∞ in a finite field, with that spectrum's dispersion.", "check_against_measurements": {"summary": "Against measurements on dense films and bulk glasses of oxides and oxynitrides, this method's mean error, and its root-mean-square error in a change, were: density 1% low and 5% (45 cases); Young's modulus 18% low and 21% (29 cases); index 1% high and 3% (34 cases); dielectric constant κ 3% low and 37% (76 cases); Tauc gap 13% low and 23% (31 cases, and 1 with no value). Over amorphous materials of all sorts, they were 1% high and 2% for 50 bond lengths, and 1% high and 13% for 53 coordination numbers. No formation energy or thermal conductivity was compared.", "properties": {"density": {"bar": "met", "least_change_taken_as_resolved": "12%"}, "Young's modulus": {"bar": "missed, with an error in a change of 21% (23% among films), against a bar of 11% and 64% for predicting no change", "least_change_taken_as_resolved": "26%"}, "refractive index": {"bar": "missed, with an error in a change of 4.1% among films, against a bar of 3.5% and 19% for predicting no change", "least_change_taken_as_resolved": "7%"}, "dielectric constant κ": {"bar": "missed, with an error in a change of 37% (45% among films), against a bar of 15% and 90% for predicting no change", "least_change_taken_as_resolved": "57%"}, "Tauc gap": {"bar": "missed, with an error in a change of 23%, against a bar of 9% and 39% for predicting no change", "least_change_taken_as_resolved": "26%"}, "mean bond length": {"bar": "missed, with an error in a change of 2.7% among films, against a bar of 2% and 22% for predicting no change", "least_change_taken_as_resolved": "4%"}, "mean coordination number": {"bar": "missed, with an error in a change of 13% (15% among films), against a bar of 10% and 69% for predicting no change", "least_change_taken_as_resolved": "17%"}}}, "atoms_in_the_cell": {"Hf": 10, "O": 65, "Pb": 5, "Si": 20}, "density_g_per_cm3": 5.244, "youngs_modulus_gpa": 85.25, "mean_coordination": 4.886, "mean_bond_length_angstrom": 1.966, "formation_energy_ev_per_atom": -3.034, "bulk_modulus_gpa": 53.35, "shear_modulus_gpa": 34.551, "failures": [], "structure_from_the_learned_potential": {"cubic_cell_side_angstrom": 11.235, "positions_angstrom": {"Hf": [[5.723, 7.748, 0.949], [8.445, 8.227, 9.913], [1.336, 4.172, 0.751], [10.217, 0.518, 9.709], [3.506, 9.852, 1.832], [1.123, 9.576, 4.02], [6.153, 3.44, 4.542], [2.806, 5.221, 8.505], [2.722, 1.078, 3.89], [7.509, 11.132, 0.145]], "O": [[7.188, 8.94, 0.128], [7.778, 10.782, 6.563], [1.834, 8.505, 2.317], [2.256, 7.198, 8.353], [2.141, 8.644, 5.864], [9.588, 6.833, 10.811], [8.974, 0.273, 4.444], [5.372, 8.435, 4.967], [10.093, 11.016, 7.743], [4.498, 9.451, 0.032], [6.092, 10.966, 9.766], [0.152, 4.089, 2.288], [3.265, 10.201, 3.906], [10.62, 10.177, 3.114], [5.416, 3.282, 9.7], [9.447, 6.351, 5.404], [3.299, 1.445, 5.834], [10.236, 1.72, 2.751], [4.86, 6.738, 10.722], [7.687, 8.51, 3.756], [10.179, 3.77, 4.571], [2.911, 4.218, 10.357], [2.602, 6.191, 3.684], [0.228, 7.138, 6.737], [1.159, 0.415, 8.974], [9.3, 4.742, 9.135], [11.21, 7.842, 4.164], [2.254, 10.94, 0.047], [3.991, 7.586, 1.961], [7.679, 4.63, 5.196], [8.923, 5.481, 2.992], [1.937, 6.001, 1.183], [8.438, 4.59, 0.545], [1.266, 11.216, 5.098], [3.887, 0.607, 2.012], [1.564, 11.168, 2.399], [3.562, 10.489, 9.02], [9.217, 10.074, 10.334], [4.798, 2.29, 3.415], [3.383, 1.653, 9.954], [1.209, 2.369, 3.945], [6.903, 6.38, 1.664], [9.83, 9.071, 5.887], [4.352, 2.958, 0.884], [2.723, 6.058, 6.252], [1.66, 2.208, 0.96], [5.548, 9.41, 2.391], [10.934, 4.425, 10.787], [3.088, 3.869, 4.998], [5.235, 8.553, 8.827], [5.245, 3.212, 6.368], [7.085, 6.834, 9.35], [8.588, 10.976, 1.842], [5.027, 5.478, 4.758], [6.339, 10.799, 4.403], [6.293, 1.146, 1.172], [7.159, 1.884, 5.246], [4.759, 5.959, 8.2], [11.028, 0.507, 0.295], [10.613, 2.439, 8.896], [8.388, 1.279, 10.219], [8.568, 8.757, 8.03], [2.934, 3.445, 7.597], [0.78, 4.743, 8.43], [6.864, 3.865, 2.643]], "Pb": [[6.472, 6.677, 6.089], [6.732, 2.001, 8.565], [4.059, 9.928, 6.124], [0.639, 1.368, 6.798], [9.38, 8.306, 2.361]], "Si": [[10.786, 4.004, 9.081], [6.271, 9.248, 3.86], [9.088, 9.927, 7.069], [4.079, 3.016, 10.51], [10.458, 7.601, 5.567], [3.671, 2.973, 6.266], [9.407, 5.248, 10.697], [2.532, 6.994, 2.278], [9.105, 5.008, 4.546], [4.897, 9.868, 9.732], [11.056, 2.977, 3.403], [3.404, 5.451, 4.869], [5.476, 6.947, 9.253], [1.222, 0.656, 0.968], [9.624, 0.224, 2.97], [1.828, 7.371, 6.818], [2.554, 0.293, 9.749], [7.544, 0.352, 5.155], [7.714, 5.021, 1.958], [5.0, 1.802, 1.844]]}}, "structure_relaxed_by_dft": {"cubic_cell_side_angstrom": 11.188, "positions_angstrom": {"Hf": [[5.693, 7.708, 0.934], [8.427, 8.185, 9.87], [1.329, 4.154, 0.732], [10.189, 0.521, 9.656], [3.492, 9.808, 1.817], [1.119, 9.532, 4.022], [6.1, 3.445, 4.544], [2.795, 5.211, 8.473], [2.735, 1.076, 3.865], [7.481, 11.088, 0.126]], "O": [[7.161, 8.893, 0.117], [7.727, 10.729, 6.544], [1.813, 8.479, 2.306], [2.254, 7.195, 8.347], [2.119, 8.623, 5.847], [9.562, 6.795, 10.784], [8.926, 0.291, 4.431], [5.334, 8.39, 4.941], [10.051, 10.97, 7.703], [4.483, 9.393, 0.017], [6.072, 10.921, 9.714], [0.146, 4.089, 2.27], [3.263, 10.161, 3.892], [10.577, 10.133, 3.106], [5.401, 3.317, 9.654], [9.388, 6.327, 5.392], [3.302, 1.419, 5.825], [10.19, 1.717, 2.734], [4.813, 6.692, 10.665], [7.665, 8.451, 3.768], [10.151, 3.751, 4.571], [2.887, 4.204, 10.316], [2.585, 6.164, 3.677], [0.218, 7.112, 6.725], [1.149, 0.428, 8.942], [9.242, 4.726, 9.078], [11.167, 7.78, 4.133], [2.254, 10.884, 0.046], [3.969, 7.556, 1.956], [7.645, 4.597, 5.188], [8.885, 5.438, 2.977], [1.905, 5.987, 1.171], [8.392, 4.537, 0.536], [1.266, 11.182, 5.075], [3.874, 0.607, 1.985], [1.565, 11.115, 2.4], [3.546, 10.441, 8.958], [9.177, 10.036, 10.272], [4.766, 2.272, 3.419], [3.395, 1.644, 9.923], [1.221, 2.368, 3.921], [6.867, 6.336, 1.656], [9.81, 9.053, 5.839], [4.336, 2.975, 0.895], [2.706, 6.04, 6.243], [1.665, 2.198, 0.964], [5.541, 9.362, 2.366], [10.885, 4.395, 10.726], [3.075, 3.845, 5.001], [5.231, 8.504, 8.77], [5.222, 3.209, 6.391], [7.067, 6.781, 9.331], [8.542, 10.913, 1.832], [5.012, 5.446, 4.739], [6.302, 10.753, 4.375], [6.28, 1.157, 1.164], [7.097, 1.883, 5.259], [4.751, 5.924, 8.128], [10.978, 0.497, 0.301], [10.564, 2.434, 8.832], [8.371, 1.293, 10.178], [8.537, 8.688, 7.975], [2.896, 3.414, 7.597], [0.769, 4.762, 8.375], [6.819, 3.822, 2.639]], "Pb": [[6.486, 6.68, 6.075], [6.728, 2.041, 8.507], [4.053, 9.909, 6.113], [0.622, 1.397, 6.738], [9.351, 8.255, 2.34]], "Si": [[10.735, 4.0, 9.017], [6.246, 9.195, 3.841], [9.048, 9.88, 7.031], [4.072, 3.02, 10.469], [10.412, 7.566, 5.541], [3.651, 2.947, 6.273], [9.357, 5.212, 10.648], [2.506, 6.971, 2.272], [9.068, 4.98, 4.536], [4.881, 9.819, 9.674], [11.015, 2.971, 3.385], [3.387, 5.429, 4.863], [5.457, 6.897, 9.204], [1.221, 0.646, 0.972], [9.578, 0.221, 2.956], [1.813, 7.356, 6.812], [2.55, 0.293, 9.703], [7.496, 0.356, 5.142], [7.674, 4.976, 1.948], [4.987, 1.805, 1.838]]}}, "run_times": ["melt and quench on the learned potential PET-MAD-S 1.6 (with VASP's single points, to correct its pressure), 6 runs (100 to 103 atoms): 6,808 to 7,709 s each on 4 vCPUs (AMD EPYC).", "r²SCAN+rVV10 relaxation in VASP, 6 runs (100 to 103 atoms): 456 to 1,922 s each on 16 vCPUs (AMD EPYC, Intel Xeon).", "r²SCAN response to a field in VASP, 4 runs (100 atoms): 865 to 1,629 s each on 16 vCPUs (AMD EPYC, Intel Xeon).", "r²SCAN+rVV10 force constants in VASP, 4 runs (100 atoms): 416 to 871 s each on 16 vCPUs (AMD EPYC, Intel Xeon).", "r²SCAN+rVV10 elastic constants in VASP, 6 runs (100 to 103 atoms): 743 to 2,117 s each on 16 vCPUs (AMD EPYC, Intel Xeon).", "HSE06 levels in VASP, 4 runs (100 atoms): 237 to 289 s each on 16 vCPUs (AMD EPYC).", "r²SCAN optical spectrum in VASP, 4 runs (100 atoms): 438 to 842 s each on 16 vCPUs (AMD EPYC, Intel Xeon).", "r²SCAN response to a field in VASP (again, by damped steps, as the Born charges had missed their sum rule), 2 runs (100 atoms): 1,387 to 2,604 s each on 16 vCPUs (AMD EPYC, Intel Xeon)."]}